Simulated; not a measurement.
{"material": "amorphous Al₀.₆Zr₀.₄O₁.₀₃N₀.₄₄ on GaN", "family": "amorphous insulators on GaN and silicon carbide", "design": {"channel": "GaN", "host": "Al", "guest": "Zr", "share": 0.4, "nitrogen": 0.3}, "what": "one periodic stack of amorphous Al₀.₆Zr₀.₄O₁.₀₃N₀.₄₄ and GaN(0001), with two interfaces", "formula": "Al30Ga120Zr20H18N144O58", "method": "Quenched from the melt with the learned potential PET-MAD, and partly relaxed in r²SCAN with the channel's inner planes held. The barriers use this stack's line-up, HSE06 edges for the channel, and dielectric-dependent PBE0 edges for the vibrating glass. The channel is two mirrored halves, whose backs are capped with hydrogen and face each other across a gap.", "check_against_measurements": {"summary": "Barriers for holes were compared with 18 photoemission values from three groups, mostly of simple oxides on GaN. A change of insulator within one group's values was 0.63 eV off, against 1.03 eV for predicting no change, but among the metal oxides alone it was hardly better than predicting no change. Barriers for electrons failed the same check (1.6 eV off, no better than no change), and oxynitrides, the interface's own dipole and the other properties are unchecked.", "properties": {"barrier for holes": {"bar": "missed, with an error in a change of 0.63 eV, where 0.5 was allowed and predicting no change gives 1.03", "least_change_taken_as_resolved": "0.65 eV"}}, "failed": {"barrier for electrons": "an error in a change of 1.63 eV, against a bar of 0.50 and 1.60 for predicting no change"}}, "known_limit": "Against 12 measured cases on GaN and SiC, ten of this method's conduction edges were within about 0.8 eV, as often high as low. MgO's was about 3 eV too low, and that of an oxide of Al and Ti 1.5 eV too high. So a change in the barrier for electrons between insulators was no better than predicting none.", "caveats": ["By our own rule, a cell is partly crystallised if its cations' strongest Bragg peak is over half a perfect crystal's. Glassy ones have 0.15 to 0.4 of it, and some lie between.", "The hybrid's gaps of these glasses can miss those of real films by about 2 eV either way. Silica's is 9.9 eV against a measured 8.9 (Afanas'ev and Stesmans, 2000), and MgO's barriers on GaN are 2.3 eV for holes and 0.1 for electrons, against a measured 1.2 and 2.8 (Supardan and colleagues, 2019)."], "against_photoemission": "This very pair wasn't compared. In the check's Al₂O₃ on GaN, the insulator's conduction edge over the channel's valence edge is 0.13 eV above the median of 3 series of measurements (whose values span 0.8 eV), and the barrier for holes is within 0.1 eV of the median of 2 series of measurements (whose values span 0.8 eV). In the check's Al₀.₆₄Ti₀.₃₆O₁.₆₈ on GaN, the insulator's conduction edge over the channel's valence edge is 1.55 eV above one group's measured value, and the barrier for holes is 0.66 eV above one group's measured value. Nitrogen moves the valence edge, and this design may miss by another amount.", "quench_ps": 13.8, "partly_crystallised": false, "strongest_bragg_peak_of_the_cations": 0.301, "barriers_ev": {"electrons": 1.962, "holes": -0.246}, "r2scan_gap_at_one_k_point_ev": 1.293, "largest_force_left_ev_angstrom": 0.059, "structure_from_learned_potential": {"lattice_angstrom": [[9.567, 5.524, 0.0], [-9.567, 5.524, 0.0], [0.0, 0.0, 46.702]], "sites_fractional": [["Ga", 0.0064, 0.5065, 0.5985], ["Ga", 0.1703, 0.835, 0.6008], ["Ga", 0.0005, 0.0008, 0.5989], ["Ga", 0.1668, 0.3356, 0.6029], ["Ga", 0.3361, 0.6737, 0.6], ["Ga", 0.3321, 0.1678, 0.5993], ["Ga", 0.4955, 0.5032, 0.6014], ["Ga", 0.6658, 0.8396, 0.6011], ["Ga", 0.503, 0.0094, 0.6013], ["Ga", 0.6699, 0.3388, 0.6005], ["Ga", 0.8354, 0.6673, 0.5997], ["Ga", 0.8378, 0.1743, 0.6006], ["N", 0.171, 0.6721, 0.5858], ["N", 0.334, 0.0029, 0.5864], ["N", 0.1662, 0.1701, 0.5871], ["N", 0.3308, 0.5031, 0.5875], ["N", 0.501, 0.84, 0.5866], ["N", 0.5005, 0.3376, 0.5882], ["N", 0.6677, 0.6692, 0.5884], ["N", 0.8347, 0.0037, 0.5869], ["N", 0.6696, 0.1726, 0.5868], ["N", 0.8367, 0.5035, 0.5866], ["N", 0.0013, 0.8337, 0.5869], ["N", 0.0049, 0.3385, 0.5866], ["Ga", 0.1677, 0.6677, 0.5445], ["Ga", 0.3337, 0.9999, 0.5449], ["Ga", 0.1666, 0.1677, 0.545], ["Ga", 0.3323, 0.5001, 0.5455], ["Ga", 0.5001, 0.8344, 0.5451], ["Ga", 0.5003, 0.3341, 0.5454], ["Ga", 0.6666, 0.6671, 0.5455], ["Ga", 0.8331, 0.0005, 0.5451], ["Ga", 0.6669, 0.1669, 0.5451], ["Ga", 0.8337, 0.5002, 0.5446], ["Ga", 0.0006, 0.8333, 0.5449], ["Ga", 0.001, 0.3335, 0.545], ["N", 0.0, 0.5, 0.5315], ["N", 0.1667, 0.8333, 0.5315], ["N", 0.0, 0.0, 0.5315], ["N", 0.1667, 0.3333, 0.5315], ["N", 0.3333, 0.6667, 0.5315], ["N", 0.3333, 0.1667, 0.5315], ["N", 0.5, 0.5, 0.5315], ["N", 0.6667, 0.8333, 0.5315], ["N", 0.5, 0.0, 0.5315], ["N", 0.6667, 0.3333, 0.5315], ["N", 0.8333, 0.6667, 0.5315], ["N", 0.8333, 0.1667, 0.5315], ["Ga", 0.0, 0.5, 0.4896], ["Ga", 0.1667, 0.8333, 0.4896], ["Ga", 0.0, 0.0, 0.4896], ["Ga", 0.1667, 0.3333, 0.4896], ["Ga", 0.3333, 0.6667, 0.4896], ["Ga", 0.3333, 0.1667, 0.4896], ["Ga", 0.5, 0.5, 0.4896], ["Ga", 0.6667, 0.8333, 0.4896], ["Ga", 0.5, 0.0, 0.4896], ["Ga", 0.6667, 0.3333, 0.4896], ["Ga", 0.8333, 0.6667, 0.4896], ["Ga", 0.8333, 0.1667, 0.4896], ["N", 0.1667, 0.6667, 0.4759], ["N", 0.3333, 1.0, 0.4759], ["N", 0.1667, 0.1667, 0.4759], ["N", 0.3333, 0.5, 0.4759], ["N", 0.5, 0.8333, 0.4759], ["N", 0.5, 0.3333, 0.4759], ["N", 0.6667, 0.6667, 0.4759], ["N", 0.8333, 1.0, 0.4759], ["N", 0.6667, 0.1667, 0.4759], ["N", 0.8333, 0.5, 0.4759], ["N", 0.0, 0.8333, 0.4759], ["N", 1.0, 0.3333, 0.4759], ["Ga", 0.1667, 0.6667, 0.4339], ["Ga", 0.3333, 1.0, 0.4339], ["Ga", 0.1667, 0.1667, 0.4339], ["Ga", 0.3333, 0.5, 0.4339], ["Ga", 0.5, 0.8333, 0.4339], ["Ga", 0.5, 0.3333, 0.4339], ["Ga", 0.6667, 0.6667, 0.4339], ["Ga", 0.8333, 1.0, 0.4339], ["Ga", 0.6667, 0.1667, 0.4339], ["Ga", 0.8333, 0.5, 0.4339], ["Ga", 0.0, 0.8333, 0.4339], ["Ga", 1.0, 0.3333, 0.4339], ["N", 0.0, 0.5, 0.4202], ["N", 0.1667, 0.8333, 0.4202], ["N", 0.0, 0.0, 0.4202], ["N", 0.1667, 0.3333, 0.4202], ["N", 0.3333, 0.6667, 0.4202], ["N", 0.3333, 0.1667, 0.4202], ["N", 0.5, 0.5, 0.4202], ["N", 0.6667, 0.8333, 0.4202], ["N", 0.5, 0.0, 0.4202], ["N", 0.6667, 0.3333, 0.4202], ["N", 0.8333, 0.6667, 0.4202], ["N", 0.8333, 0.1667, 0.4202], ["Ga", 0.0, 0.5, 0.3783], ["Ga", 0.1667, 0.8333, 0.3783], ["Ga", 0.0, 0.0, 0.3783], ["Ga", 0.1667, 0.3333, 0.3783], ["Ga", 0.3333, 0.6667, 0.3783], ["Ga", 0.3333, 0.1667, 0.3783], ["Ga", 0.5, 0.5, 0.3783], ["Ga", 0.6667, 0.8333, 0.3783], ["Ga", 0.5, 0.0, 0.3783], ["Ga", 0.6667, 0.3333, 0.3783], ["Ga", 0.8333, 0.6667, 0.3783], ["Ga", 0.8333, 0.1667, 0.3783], ["N", 0.1667, 0.6667, 0.3646], ["N", 0.3333, 1.0, 0.3646], ["N", 0.1667, 0.1667, 0.3646], ["N", 0.3333, 0.5, 0.3646], ["N", 0.5, 0.8333, 0.3646], ["N", 0.5, 0.3333, 0.3646], ["N", 0.6667, 0.6667, 0.3646], ["N", 0.8333, 1.0, 0.3646], ["N", 0.6667, 0.1667, 0.3646], ["N", 0.8333, 0.5, 0.3646], ["N", 0.0, 0.8333, 0.3646], ["N", 1.0, 0.3333, 0.3646], ["H", 0.3333, 1.0, 0.3428], ["H", 0.1667, 0.1667, 0.3428], ["H", 0.3333, 0.5, 0.3428], ["H", 0.5, 0.8333, 0.3428], ["H", 0.6667, 0.6667, 0.3428], ["H", 0.6667, 0.1667, 0.3428], ["H", 0.8333, 0.5, 0.3428], ["H", 0.0, 0.8333, 0.3428], ["H", 1.0, 0.3333, 0.3428], ["Ga", 0.9981, 0.5041, 0.0005], ["Ga", 0.1664, 0.8342, 0.9974], ["Ga", 0.0016, 0.0029, 0.0001], ["Ga", 0.1729, 0.3365, 0.0031], ["Ga", 0.3339, 0.6686, 0.0009], ["Ga", 0.3356, 0.164, 0.0018], ["Ga", 0.5055, 0.5055, 0.9975], ["Ga", 0.6673, 0.8343, 0.0025], ["Ga", 0.5, 0.9992, 0.9983], ["Ga", 0.6674, 0.3349, 0.0018], ["Ga", 0.8362, 0.6743, 0.9996], ["Ga", 0.8347, 0.1684, 0.0008], ["N", 0.1667, 0.6687, 0.0134], ["N", 0.3352, 0.9982, 0.0135], ["N", 0.1697, 0.1669, 0.0146], ["N", 0.3394, 0.5049, 0.0138], ["N", 0.4999, 0.8362, 0.0141], ["N", 0.4999, 0.3357, 0.0134], ["N", 0.6677, 0.667, 0.0144], ["N", 0.8347, 0.0028, 0.0141], ["N", 0.6657, 0.1655, 0.0135], ["N", 0.8324, 0.504, 0.0142], ["N", 0.0028, 0.8364, 0.0139], ["N", 0.0028, 0.3372, 0.0132], ["Ga", 0.1667, 0.6676, 0.0553], ["Ga", 0.3334, 0.9988, 0.0554], ["Ga", 0.1668, 0.1657, 0.0562], ["Ga", 0.3355, 0.5015, 0.0557], ["Ga", 0.4998, 0.8342, 0.0558], ["Ga", 0.4999, 0.3343, 0.0556], ["Ga", 0.6668, 0.6658, 0.0557], ["Ga", 0.834, 0.0004, 0.0559], ["Ga", 0.6659, 0.1657, 0.0556], ["Ga", 0.8335, 0.5012, 0.0558], ["Ga", 0.0007, 0.8334, 0.0553], ["Ga", 0.0001, 0.3342, 0.0557], ["N", 0.0, 0.5, 0.0693], ["N", 0.1667, 0.8333, 0.0693], ["N", 0.0, 0.0, 0.0693], ["N", 0.1667, 0.3333, 0.0693], ["N", 0.3333, 0.6667, 0.0693], ["N", 0.3333, 0.1667, 0.0693], ["N", 0.5, 0.5, 0.0693], ["N", 0.6667, 0.8333, 0.0693], ["N", 0.5, 0.0, 0.0693], ["N", 0.6667, 0.3333, 0.0693], ["N", 0.8333, 0.6667, 0.0693], ["N", 0.8333, 0.1667, 0.0693], ["Ga", 0.0, 0.5, 0.1112], ["Ga", 0.1667, 0.8333, 0.1112], ["Ga", 0.0, 0.0, 0.1112], ["Ga", 0.1667, 0.3333, 0.1112], ["Ga", 0.3333, 0.6667, 0.1112], ["Ga", 0.3333, 0.1667, 0.1112], ["Ga", 0.5, 0.5, 0.1112], ["Ga", 0.6667, 0.8333, 0.1112], ["Ga", 0.5, 0.0, 0.1112], ["Ga", 0.6667, 0.3333, 0.1112], ["Ga", 0.8333, 0.6667, 0.1112], ["Ga", 0.8333, 0.1667, 0.1112], ["N", 0.1667, 0.6667, 0.1249], ["N", 0.3333, 1.0, 0.1249], ["N", 0.1667, 0.1667, 0.1249], ["N", 0.3333, 0.5, 0.1249], ["N", 0.5, 0.8333, 0.1249], ["N", 0.5, 0.3333, 0.1249], ["N", 0.6667, 0.6667, 0.1249], ["N", 0.8333, 1.0, 0.1249], ["N", 0.6667, 0.1667, 0.1249], ["N", 0.8333, 0.5, 0.1249], ["N", 0.0, 0.8333, 0.1249], ["N", 1.0, 0.3333, 0.1249], ["Ga", 0.1667, 0.6667, 0.1668], ["Ga", 0.3333, 1.0, 0.1668], ["Ga", 0.1667, 0.1667, 0.1668], ["Ga", 0.3333, 0.5, 0.1668], ["Ga", 0.5, 0.8333, 0.1668], ["Ga", 0.5, 0.3333, 0.1668], ["Ga", 0.6667, 0.6667, 0.1668], ["Ga", 0.8333, 1.0, 0.1668], ["Ga", 0.6667, 0.1667, 0.1668], ["Ga", 0.8333, 0.5, 0.1668], ["Ga", 0.0, 0.8333, 0.1668], ["Ga", 1.0, 0.3333, 0.1668], ["N", 0.0, 0.5, 0.1805], ["N", 0.1667, 0.8333, 0.1805], ["N", 0.0, 0.0, 0.1805], ["N", 0.1667, 0.3333, 0.1805], ["N", 0.3333, 0.6667, 0.1805], ["N", 0.3333, 0.1667, 0.1805], ["N", 0.5, 0.5, 0.1805], ["N", 0.6667, 0.8333, 0.1805], ["N", 0.5, 0.0, 0.1805], ["N", 0.6667, 0.3333, 0.1805], ["N", 0.8333, 0.6667, 0.1805], ["N", 0.8333, 0.1667, 0.1805], ["Ga", 0.0, 0.5, 0.2224], ["Ga", 0.1667, 0.8333, 0.2224], ["Ga", 0.0, 0.0, 0.2224], ["Ga", 0.1667, 0.3333, 0.2224], ["Ga", 0.3333, 0.6667, 0.2224], ["Ga", 0.3333, 0.1667, 0.2224], ["Ga", 0.5, 0.5, 0.2224], ["Ga", 0.6667, 0.8333, 0.2224], ["Ga", 0.5, 0.0, 0.2224], ["Ga", 0.6667, 0.3333, 0.2224], ["Ga", 0.8333, 0.6667, 0.2224], ["Ga", 0.8333, 0.1667, 0.2224], ["N", 0.1667, 0.6667, 0.2362], ["N", 0.3333, 1.0, 0.2362], ["N", 0.1667, 0.1667, 0.2362], ["N", 0.3333, 0.5, 0.2362], ["N", 0.5, 0.8333, 0.2362], ["N", 0.5, 0.3333, 0.2362], ["N", 0.6667, 0.6667, 0.2362], ["N", 0.8333, 1.0, 0.2362], ["N", 0.6667, 0.1667, 0.2362], ["N", 0.8333, 0.5, 0.2362], ["N", 0.0, 0.8333, 0.2362], ["N", 1.0, 0.3333, 0.2362], ["H", 0.3333, 1.0, 0.258], ["H", 0.1667, 0.1667, 0.258], ["H", 0.3333, 0.5, 0.258], ["H", 0.5, 0.8333, 0.258], ["H", 0.6667, 0.6667, 0.258], ["H", 0.6667, 0.1667, 0.258], ["H", 0.8333, 0.5, 0.258], ["H", 0.0, 0.8333, 0.258], ["H", 1.0, 0.3333, 0.258], ["N", 0.6883, 0.5254, 0.6877], ["O", 0.5897, 0.9696, 0.7397], ["Al", 0.497, 0.8578, 0.6544], ["O", 0.7742, 0.4895, 0.9115], ["Al", 0.3459, 0.6741, 0.869], ["Al", 0.6778, 0.7112, 0.8718], ["Zr", 0.3478, 0.3244, 0.9425], ["O", 0.8319, 0.1784, 0.9608], ["N", 0.7178, 0.8224, 0.748], ["O", 0.4695, 0.8735, 0.6913], ["Al", 0.0121, 0.3734, 0.6579], ["Al", 0.8121, 0.2813, 0.7967], ["N", 0.1676, 0.8295, 0.6421], ["Al", 0.0044, 0.8543, 0.9458], ["Zr", 0.6899, 0.2034, 0.667], ["O", 0.0434, 0.721, 0.8282], ["Al", 0.2462, 0.8282, 0.8882], ["Zr", 0.1467, 0.6112, 0.9308], ["O", 0.0104, 0.0964, 0.6892], ["Al", 0.6709, 0.6763, 0.9447], ["N", 0.0901, 0.0743, 0.8012], ["Zr", 0.7456, 0.012, 0.7714], ["Zr", 0.4271, 0.3846, 0.7867], ["N", 0.0723, 0.6905, 0.9001], ["Zr", 0.94, 0.0585, 0.8309], ["Zr", 0.5715, 0.7888, 0.8159], ["N", 0.9299, 0.2019, 0.8006], ["N", 0.1653, 0.332, 0.6445], ["O", 0.2011, 0.2097, 0.9128], ["Al", 0.7116, 0.3303, 0.8891], ["Al", 0.0065, 0.8283, 0.6539], ["O", 0.1919, 0.3221, 0.9637], ["O", 0.2719, 0.3452, 0.8265], ["N", 0.3399, 0.6579, 0.7382], ["O", 0.6145, 0.4522, 0.8131], ["O", 0.5777, 0.3041, 0.8672], ["O", 0.8903, 0.0893, 0.9067], ["Zr", 0.2292, 0.0229, 0.7721], ["Al", 0.8418, 0.9194, 0.8998], ["O", 0.3322, 0.6807, 0.9607], ["O", 0.2933, 0.919, 0.8001], ["O", 0.3404, 0.3453, 0.6888], ["Al", 0.5601, 0.2918, 0.8308], ["N", 0.8556, 0.1952, 0.6408], ["Al", 0.1438, 0.8623, 0.711], ["O", 0.8835, 0.4298, 0.8712], ["O", 0.6956, 0.362, 0.64], ["O", 0.6856, 0.1943, 0.9104], ["O", 0.564, 0.2154, 0.7017], ["O", 0.75, 0.8425, 0.6914], ["N", 0.5568, 0.9406, 0.798], ["N", 0.8362, 0.6826, 0.9578], ["O", 0.4784, 0.6234, 0.6883], ["O", 0.067, 0.9238, 0.7412], ["O", 0.2842, 0.0131, 0.6905], ["Zr", 0.0108, 0.2187, 0.9346], ["Zr", 0.528, 0.3839, 0.7112], ["Al", 0.2355, 0.1664, 0.8286], ["O", 0.9098, 0.4543, 0.8064], ["Zr", 0.1889, 0.1835, 0.667], ["O", 0.2831, 0.9949, 0.9045], ["Zr", 0.1258, 0.4028, 0.8203], ["O", 0.3561, 0.162, 0.9599], ["Al", 0.1769, 0.6719, 0.659], ["N", 0.3487, 0.7473, 0.9055], ["O", 0.2648, 0.2188, 0.7599], ["N", 0.5042, 0.0059, 0.955], ["O", 0.1866, 0.5208, 0.8596], ["N", 0.5561, 0.4692, 0.7498], ["O", 0.3076, 0.1381, 0.6392], ["Al", 0.3256, 0.9979, 0.6542], ["O", 0.6443, 0.2081, 0.8134], ["O", 0.7602, 0.1015, 0.6929], ["Al", 0.0261, 0.3954, 0.8779], ["O", 0.4773, 0.5224, 0.6405], ["O", 0.3074, 0.8049, 0.8537], ["N", 0.6554, 0.8505, 0.6414], ["O", 0.9935, 0.9762, 0.6398], ["O", 0.9986, 0.0026, 0.9609], ["Al", 0.6618, 0.6497, 0.7666], ["Zr", 0.6504, 0.6651, 0.6661], ["Zr", 0.498, 0.819, 0.9372], ["N", 0.8729, 0.3821, 0.6828], ["Zr", 0.8466, 0.5929, 0.8166], ["O", 0.9938, 0.8369, 0.6907], ["N", 0.9432, 0.1206, 0.7441], ["O", 0.0046, 0.2612, 0.8535], ["Zr", 0.5333, 0.7755, 0.7218], ["N", 0.4971, 0.0195, 0.6424], ["O", 0.9813, 0.5272, 0.9611], ["Al", 0.1843, 0.5866, 0.7157], ["O", 0.9967, 0.9103, 0.9091], ["N", 0.4949, 0.6183, 0.7885], ["O", 0.0469, 0.4445, 0.7329], ["Zr", 0.4549, 0.0232, 0.7241], ["O", 0.815, 0.6747, 0.7834], ["N", 0.1667, 0.8513, 0.9569], ["Al", 0.3299, 0.9995, 0.9435], ["N", 0.3926, 0.1869, 0.8117], ["Al", 0.8088, 0.4969, 0.6652], ["Al", 0.3201, 0.5897, 0.774], ["Zr", 0.8344, 0.0187, 0.6621], ["O", 0.2654, 0.8929, 0.7393], ["O", 0.7774, 0.906, 0.8064], ["O", 0.2432, 0.6274, 0.805], ["Zr", 0.8862, 0.2673, 0.7253], ["O", 0.0365, 0.527, 0.6384], ["O", 0.7872, 0.6347, 0.8617], ["O", 0.7679, 0.228, 0.7599], ["O", 0.1333, 0.0748, 0.8586], ["Al", 0.6784, 0.1776, 0.9463], ["N", 0.5157, 0.5064, 0.9559], ["O", 0.694, 0.3371, 0.962], ["Zr", 0.908, 0.9348, 0.7237], ["O", 0.5104, 0.692, 0.8572], ["N", 0.6746, 0.7578, 0.91], ["O", 0.3403, 0.7044, 0.6409], ["Al", 0.1567, 0.0519, 0.8945], ["O", 0.1468, 0.707, 0.6961], ["O", 0.8056, 0.8937, 0.8619], ["N", 0.0704, 0.4077, 0.9161], ["O", 0.2043, 0.3994, 0.7782], ["O", 0.1902, 0.5164, 0.68], ["O", 0.8526, 0.6661, 0.6422], ["Al", 0.4812, 0.0612, 0.7975], ["Al", 0.819, 0.5085, 0.9479], ["Al", 0.0891, 0.2033, 0.7725], ["O", 0.454, 0.1137, 0.7617], ["Al", 0.3324, 0.4858, 0.6667], ["O", 0.6427, 0.806, 0.9635], ["Al", 0.8998, 0.5959, 0.8839], ["Al", 0.2132, 0.7631, 0.8199]]}, "structure_after_r2scan": {"lattice_angstrom": [[9.567, 5.524, 0.0], [-9.567, 5.524, 0.0], [0.0, 0.0, 46.702]], "sites_fractional": [["Ga", 0.0041, 0.5026, 0.5986], ["Ga", 0.1681, 0.8309, 0.6009], ["Ga", 0.9984, 0.9973, 0.5991], ["Ga", 0.1645, 0.3319, 0.6031], ["Ga", 0.3336, 0.6702, 0.6], ["Ga", 0.3302, 0.1639, 0.5997], ["Ga", 0.4929, 0.4994, 0.6014], ["Ga", 0.6632, 0.836, 0.6013], ["Ga", 0.5007, 0.0056, 0.6016], ["Ga", 0.6682, 0.3353, 0.6008], ["Ga", 0.8328, 0.6633, 0.5998], ["Ga", 0.8354, 0.1703, 0.6012], ["N", 0.1686, 0.6685, 0.5857], ["N", 0.332, 0.9995, 0.5864], ["N", 0.1647, 0.1665, 0.5871], ["N", 0.3287, 0.5001, 0.5873], ["N", 0.4987, 0.8367, 0.5866], ["N", 0.4985, 0.334, 0.5882], ["N", 0.6655, 0.6657, 0.5883], ["N", 0.8331, 0.0003, 0.5869], ["N", 0.6676, 0.1693, 0.587], ["N", 0.8349, 0.5003, 0.5866], ["N", 0.9993, 0.8304, 0.5869], ["N", 0.0025, 0.3349, 0.5866], ["Ga", 0.1675, 0.6674, 0.5446], ["Ga", 0.3335, 0.9996, 0.5451], ["Ga", 0.1664, 0.1674, 0.5453], ["Ga", 0.3319, 0.4997, 0.5455], ["Ga", 0.4998, 0.8342, 0.5452], ["Ga", 0.5, 0.3336, 0.5457], ["Ga", 0.6663, 0.6668, 0.5457], ["Ga", 0.8329, 0.0002, 0.5453], ["Ga", 0.6667, 0.1665, 0.5454], ["Ga", 0.8335, 0.4998, 0.5448], ["Ga", 0.0004, 0.8329, 0.545], ["Ga", 0.0007, 0.333, 0.5453], ["N", 0.0, 0.5, 0.5315], ["N", 0.1667, 0.8333, 0.5315], ["N", 0.0, 0.0, 0.5315], ["N", 0.1667, 0.3333, 0.5315], ["N", 0.3333, 0.6667, 0.5315], ["N", 0.3333, 0.1667, 0.5315], ["N", 0.5, 0.5, 0.5315], ["N", 0.6667, 0.8333, 0.5315], ["N", 0.5, 0.0, 0.5315], ["N", 0.6667, 0.3333, 0.5315], ["N", 0.8333, 0.6667, 0.5315], ["N", 0.8333, 0.1667, 0.5315], ["Ga", 0.0, 0.5, 0.4896], ["Ga", 0.1667, 0.8333, 0.4896], ["Ga", 0.0, 0.0, 0.4896], ["Ga", 0.1667, 0.3333, 0.4896], ["Ga", 0.3333, 0.6667, 0.4896], ["Ga", 0.3333, 0.1667, 0.4896], ["Ga", 0.5, 0.5, 0.4896], ["Ga", 0.6667, 0.8333, 0.4896], ["Ga", 0.5, 0.0, 0.4896], ["Ga", 0.6667, 0.3333, 0.4896], ["Ga", 0.8333, 0.6667, 0.4896], ["Ga", 0.8333, 0.1667, 0.4896], ["N", 0.1667, 0.6667, 0.4759], ["N", 0.3333, 1.0, 0.4759], ["N", 0.1667, 0.1667, 0.4759], ["N", 0.3333, 0.5, 0.4759], ["N", 0.5, 0.8333, 0.4759], ["N", 0.5, 0.3333, 0.4759], ["N", 0.6667, 0.6667, 0.4759], ["N", 0.8333, 1.0, 0.4759], ["N", 0.6667, 0.1667, 0.4759], ["N", 0.8333, 0.5, 0.4759], ["N", 0.0, 0.8333, 0.4759], ["N", 1.0, 0.3333, 0.4759], ["Ga", 0.1667, 0.6667, 0.4339], ["Ga", 0.3333, 1.0, 0.4339], ["Ga", 0.1667, 0.1667, 0.4339], ["Ga", 0.3333, 0.5, 0.4339], ["Ga", 0.5, 0.8333, 0.4339], ["Ga", 0.5, 0.3333, 0.4339], ["Ga", 0.6667, 0.6667, 0.4339], ["Ga", 0.8333, 1.0, 0.4339], ["Ga", 0.6667, 0.1667, 0.4339], ["Ga", 0.8333, 0.5, 0.4339], ["Ga", 0.0, 0.8333, 0.4339], ["Ga", 1.0, 0.3333, 0.4339], ["N", 0.0, 0.5, 0.4202], ["N", 0.1667, 0.8333, 0.4202], ["N", 0.0, 0.0, 0.4202], ["N", 0.1667, 0.3333, 0.4202], ["N", 0.3333, 0.6667, 0.4202], ["N", 0.3333, 0.1667, 0.4202], ["N", 0.5, 0.5, 0.4202], ["N", 0.6667, 0.8333, 0.4202], ["N", 0.5, 0.0, 0.4202], ["N", 0.6667, 0.3333, 0.4202], ["N", 0.8333, 0.6667, 0.4202], ["N", 0.8333, 0.1667, 0.4202], ["Ga", 0.0, 0.5, 0.3783], ["Ga", 0.1667, 0.8333, 0.3783], ["Ga", 0.0, 0.0, 0.3783], ["Ga", 0.1667, 0.3333, 0.3783], ["Ga", 0.3333, 0.6667, 0.3783], ["Ga", 0.3333, 0.1667, 0.3783], ["Ga", 0.5, 0.5, 0.3783], ["Ga", 0.6667, 0.8333, 0.3783], ["Ga", 0.5, 0.0, 0.3783], ["Ga", 0.6667, 0.3333, 0.3783], ["Ga", 0.8333, 0.6667, 0.3783], ["Ga", 0.8333, 0.1667, 0.3783], ["N", 0.1667, 0.6667, 0.3646], ["N", 0.3333, 1.0, 0.3646], ["N", 0.1667, 0.1667, 0.3646], ["N", 0.3333, 0.5, 0.3646], ["N", 0.5, 0.8333, 0.3646], ["N", 0.5, 0.3333, 0.3646], ["N", 0.6667, 0.6667, 0.3646], ["N", 0.8333, 1.0, 0.3646], ["N", 0.6667, 0.1667, 0.3646], ["N", 0.8333, 0.5, 0.3646], ["N", 0.0, 0.8333, 0.3646], ["N", 1.0, 0.3333, 0.3646], ["H", 0.3333, 1.0, 0.3428], ["H", 0.1667, 0.1667, 0.3428], ["H", 0.3333, 0.5, 0.3428], ["H", 0.5, 0.8333, 0.3428], ["H", 0.6667, 0.6667, 0.3428], ["H", 0.6667, 0.1667, 0.3428], ["H", 0.8333, 0.5, 0.3428], ["H", 0.0, 0.8333, 0.3428], ["H", 1.0, 0.3333, 0.3428], ["Ga", 0.9983, 0.5025, 0.0001], ["Ga", 0.1657, 0.833, 0.9976], ["Ga", 0.0005, 1.0, 0.0002], ["Ga", 0.1712, 0.3333, 0.0032], ["Ga", 0.3328, 0.6664, 0.001], ["Ga", 0.3352, 0.1621, 0.0016], ["Ga", 0.5034, 0.502, 0.9971], ["Ga", 0.667, 0.8313, 0.002], ["Ga", 0.4996, 0.9978, 0.9981], ["Ga", 0.6677, 0.3342, 0.0008], ["Ga", 0.8347, 0.6695, 0.9992], ["Ga", 0.8336, 0.1664, 0.001], ["N", 0.166, 0.6668, 0.0135], ["N", 0.3353, 0.9969, 0.0137], ["N", 0.1691, 0.164, 0.0147], ["N", 0.3379, 0.5022, 0.0138], ["N", 0.5, 0.8342, 0.0138], ["N", 0.5002, 0.3336, 0.0132], ["N", 0.6667, 0.664, 0.0142], ["N", 0.8337, 0.0005, 0.0141], ["N", 0.6652, 0.1649, 0.0134], ["N", 0.8326, 0.5013, 0.0141], ["N", 0.0006, 0.8334, 0.0139], ["N", 0.002, 0.3353, 0.0132], ["Ga", 0.1664, 0.6673, 0.0552], ["Ga", 0.3335, 0.9988, 0.0553], ["Ga", 0.1668, 0.1653, 0.0561], ["Ga", 0.3354, 0.5012, 0.0556], ["Ga", 0.4999, 0.8341, 0.0555], ["Ga", 0.5001, 0.3342, 0.0552], ["Ga", 0.6667, 0.6654, 0.0555], ["Ga", 0.8337, 0.9999, 0.0558], ["Ga", 0.6655, 0.1658, 0.0554], ["Ga", 0.8333, 0.5009, 0.0556], ["Ga", 0.0002, 0.8329, 0.0552], ["Ga", 1.0, 0.3341, 0.0556], ["N", 0.0, 0.5, 0.0693], ["N", 0.1667, 0.8333, 0.0693], ["N", 0.0, 0.0, 0.0693], ["N", 0.1667, 0.3333, 0.0693], ["N", 0.3333, 0.6667, 0.0693], ["N", 0.3333, 0.1667, 0.0693], ["N", 0.5, 0.5, 0.0693], ["N", 0.6667, 0.8333, 0.0693], ["N", 0.5, 0.0, 0.0693], ["N", 0.6667, 0.3333, 0.0693], ["N", 0.8333, 0.6667, 0.0693], ["N", 0.8333, 0.1667, 0.0693], ["Ga", 0.0, 0.5, 0.1112], ["Ga", 0.1667, 0.8333, 0.1112], ["Ga", 0.0, 0.0, 0.1112], ["Ga", 0.1667, 0.3333, 0.1112], ["Ga", 0.3333, 0.6667, 0.1112], ["Ga", 0.3333, 0.1667, 0.1112], ["Ga", 0.5, 0.5, 0.1112], ["Ga", 0.6667, 0.8333, 0.1112], ["Ga", 0.5, 0.0, 0.1112], ["Ga", 0.6667, 0.3333, 0.1112], ["Ga", 0.8333, 0.6667, 0.1112], ["Ga", 0.8333, 0.1667, 0.1112], ["N", 0.1667, 0.6667, 0.1249], ["N", 0.3333, 1.0, 0.1249], ["N", 0.1667, 0.1667, 0.1249], ["N", 0.3333, 0.5, 0.1249], ["N", 0.5, 0.8333, 0.1249], ["N", 0.5, 0.3333, 0.1249], ["N", 0.6667, 0.6667, 0.1249], ["N", 0.8333, 1.0, 0.1249], ["N", 0.6667, 0.1667, 0.1249], ["N", 0.8333, 0.5, 0.1249], ["N", 0.0, 0.8333, 0.1249], ["N", 1.0, 0.3333, 0.1249], ["Ga", 0.1667, 0.6667, 0.1668], ["Ga", 0.3333, 1.0, 0.1668], ["Ga", 0.1667, 0.1667, 0.1668], ["Ga", 0.3333, 0.5, 0.1668], ["Ga", 0.5, 0.8333, 0.1668], ["Ga", 0.5, 0.3333, 0.1668], ["Ga", 0.6667, 0.6667, 0.1668], ["Ga", 0.8333, 1.0, 0.1668], ["Ga", 0.6667, 0.1667, 0.1668], ["Ga", 0.8333, 0.5, 0.1668], ["Ga", 0.0, 0.8333, 0.1668], ["Ga", 1.0, 0.3333, 0.1668], ["N", 0.0, 0.5, 0.1805], ["N", 0.1667, 0.8333, 0.1805], ["N", 0.0, 0.0, 0.1805], ["N", 0.1667, 0.3333, 0.1805], ["N", 0.3333, 0.6667, 0.1805], ["N", 0.3333, 0.1667, 0.1805], ["N", 0.5, 0.5, 0.1805], ["N", 0.6667, 0.8333, 0.1805], ["N", 0.5, 0.0, 0.1805], ["N", 0.6667, 0.3333, 0.1805], ["N", 0.8333, 0.6667, 0.1805], ["N", 0.8333, 0.1667, 0.1805], ["Ga", 0.0, 0.5, 0.2224], ["Ga", 0.1667, 0.8333, 0.2224], ["Ga", 0.0, 0.0, 0.2224], ["Ga", 0.1667, 0.3333, 0.2224], ["Ga", 0.3333, 0.6667, 0.2224], ["Ga", 0.3333, 0.1667, 0.2224], ["Ga", 0.5, 0.5, 0.2224], ["Ga", 0.6667, 0.8333, 0.2224], ["Ga", 0.5, 0.0, 0.2224], ["Ga", 0.6667, 0.3333, 0.2224], ["Ga", 0.8333, 0.6667, 0.2224], ["Ga", 0.8333, 0.1667, 0.2224], ["N", 0.1667, 0.6667, 0.2362], ["N", 0.3333, 1.0, 0.2362], ["N", 0.1667, 0.1667, 0.2362], ["N", 0.3333, 0.5, 0.2362], ["N", 0.5, 0.8333, 0.2362], ["N", 0.5, 0.3333, 0.2362], ["N", 0.6667, 0.6667, 0.2362], ["N", 0.8333, 1.0, 0.2362], ["N", 0.6667, 0.1667, 0.2362], ["N", 0.8333, 0.5, 0.2362], ["N", 0.0, 0.8333, 0.2362], ["N", 1.0, 0.3333, 0.2362], ["H", 0.3333, 1.0, 0.258], ["H", 0.1667, 0.1667, 0.258], ["H", 0.3333, 0.5, 0.258], ["H", 0.5, 0.8333, 0.258], ["H", 0.6667, 0.6667, 0.258], ["H", 0.6667, 0.1667, 0.258], ["H", 0.8333, 0.5, 0.258], ["H", 0.0, 0.8333, 0.258], ["H", 1.0, 0.3333, 0.258], ["N", 0.6817, 0.5151, 0.6876], ["O", 0.5787, 0.9528, 0.7392], ["Al", 0.4913, 0.8492, 0.6547], ["O", 0.7945, 0.4888, 0.9086], ["Al", 0.3476, 0.6565, 0.8697], ["Al", 0.6765, 0.6926, 0.8716], ["Zr", 0.3414, 0.3191, 0.9421], ["O", 0.8289, 0.1703, 0.9611], ["N", 0.7028, 0.8034, 0.7477], ["O", 0.4569, 0.8582, 0.6912], ["Al", 0.0064, 0.3638, 0.6579], ["Al", 0.8104, 0.2662, 0.7964], ["N", 0.1628, 0.8213, 0.6421], ["Al", 0.0019, 0.8477, 0.9462], ["Zr", 0.685, 0.1954, 0.6678], ["O", 0.0201, 0.6666, 0.8386], ["Al", 0.2558, 0.8181, 0.8887], ["Zr", 0.1474, 0.5941, 0.9302], ["O", 0.0048, 0.0903, 0.6897], ["Al", 0.6691, 0.6671, 0.9444], ["N", 0.0813, 0.05, 0.8019], ["Zr", 0.7279, 0.9911, 0.771], ["Zr", 0.4155, 0.3595, 0.7861], ["N", 0.0834, 0.6775, 0.8997], ["Zr", 0.9356, 0.0411, 0.8311], ["Zr", 0.5618, 0.7688, 0.8162], ["N", 0.9365, 0.197, 0.8013], ["N", 0.1607, 0.3226, 0.6444], ["O", 0.1972, 0.1921, 0.9131], ["Al", 0.7259, 0.3281, 0.888], ["Al", 0.0011, 0.8203, 0.6537], ["O", 0.1868, 0.3118, 0.9641], ["O", 0.2768, 0.3183, 0.8264], ["N", 0.3291, 0.6398, 0.7388], ["O", 0.6026, 0.4227, 0.812], ["O", 0.5886, 0.2916, 0.866], ["O", 0.8813, 0.0703, 0.9073], ["Zr", 0.2149, 0.9928, 0.7725], ["Al", 0.8395, 0.9031, 0.8993], ["O", 0.3314, 0.6767, 0.961], ["O", 0.2534, 0.8753, 0.8009], ["O", 0.3337, 0.3336, 0.6887], ["Al", 0.5554, 0.2642, 0.8304], ["N", 0.8527, 0.1866, 0.6412], ["Al", 0.133, 0.8463, 0.7109], ["O", 0.8937, 0.4117, 0.8691], ["O", 0.6928, 0.3546, 0.64], ["O", 0.695, 0.1921, 0.9101], ["O", 0.5548, 0.2023, 0.7018], ["O", 0.7451, 0.8322, 0.6911], ["N", 0.5322, 0.9083, 0.7973], ["N", 0.8354, 0.6749, 0.9576], ["O", 0.4722, 0.611, 0.6881], ["O", 0.052, 0.8973, 0.7418], ["O", 0.2743, 0.0013, 0.6906], ["Zr", 0.0022, 0.1978, 0.9352], ["Zr", 0.5213, 0.3722, 0.7108], ["Al", 0.2302, 0.1362, 0.8289], ["O", 0.8848, 0.4421, 0.8016], ["Zr", 0.1815, 0.1725, 0.6673], ["O", 0.2868, 0.984, 0.9047], ["Zr", 0.134, 0.3791, 0.8218], ["O", 0.3558, 0.1605, 0.9601], ["Al", 0.1723, 0.6621, 0.6591], ["N", 0.3581, 0.7367, 0.9054], ["O", 0.2565, 0.1935, 0.761], ["N", 0.5039, 0.0035, 0.9551], ["O", 0.1937, 0.4986, 0.8608], ["N", 0.5462, 0.4529, 0.7497], ["O", 0.3022, 0.1294, 0.6392], ["Al", 0.3209, 0.99, 0.6547], ["O", 0.6402, 0.1817, 0.8126], ["O", 0.7513, 0.0887, 0.693], ["Al", 0.03, 0.3741, 0.8783], ["O", 0.4719, 0.5138, 0.6403], ["O", 0.3053, 0.7836, 0.8537], ["N", 0.6499, 0.8425, 0.6414], ["O", 0.9895, 0.9697, 0.6398], ["O", 0.9938, 0.9972, 0.9609], ["Al", 0.6471, 0.6322, 0.7667], ["Zr", 0.6456, 0.6563, 0.6662], ["Zr", 0.4979, 0.8145, 0.9378], ["N", 0.8672, 0.3717, 0.6827], ["Zr", 0.8191, 0.5657, 0.816], ["O", 0.987, 0.827, 0.6903], ["N", 0.9337, 0.0979, 0.7449], ["O", 0.0117, 0.2383, 0.8549], ["Zr", 0.5197, 0.7579, 0.722], ["N", 0.4934, 0.0128, 0.6426], ["O", 0.984, 0.5214, 0.9605], ["Al", 0.175, 0.5718, 0.7157], ["O", 0.9956, 0.8975, 0.9095], ["N", 0.484, 0.5965, 0.7891], ["O", 0.0423, 0.4246, 0.7327], ["Zr", 0.4442, 0.0073, 0.724], ["O", 0.8001, 0.6661, 0.7849], ["N", 0.1663, 0.8523, 0.9577], ["Al", 0.3295, 0.9963, 0.9438], ["N", 0.3853, 0.1499, 0.813], ["Al", 0.8041, 0.4877, 0.6658], ["Al", 0.3106, 0.5703, 0.7747], ["Zr", 0.8294, 0.0092, 0.6626], ["O", 0.2548, 0.873, 0.7385], ["O", 0.7656, 0.8967, 0.8062], ["O", 0.2245, 0.5969, 0.8059], ["Zr", 0.8825, 0.2471, 0.7257], ["O", 0.0331, 0.5184, 0.6382], ["O", 0.7786, 0.6144, 0.8598], ["O", 0.7628, 0.2057, 0.7598], ["O", 0.1297, 0.05, 0.859], ["Al", 0.6787, 0.1745, 0.9459], ["N", 0.5113, 0.4997, 0.9558], ["O", 0.6975, 0.3363, 0.9611], ["Zr", 0.897, 0.9152, 0.7246], ["O", 0.5086, 0.6711, 0.8573], ["N", 0.6736, 0.7429, 0.9095], ["O", 0.3355, 0.6977, 0.6405], ["Al", 0.1563, 0.0359, 0.8949], ["O", 0.1355, 0.6914, 0.6959], ["O", 0.8049, 0.8758, 0.8616], ["N", 0.0724, 0.39, 0.9166], ["O", 0.2062, 0.3788, 0.7788], ["O", 0.1861, 0.5072, 0.6797], ["O", 0.8463, 0.6596, 0.6419], ["Al", 0.4667, 0.0354, 0.7986], ["Al", 0.8253, 0.5061, 0.9452], ["Al", 0.0785, 0.1815, 0.7736], ["O", 0.44, 0.0849, 0.7627], ["Al", 0.3271, 0.4745, 0.6667], ["O", 0.6442, 0.8, 0.9631], ["Al", 0.9292, 0.5944, 0.8758], ["Al", 0.1892, 0.7258, 0.8229]]}, "definitions": "The barrier for holes is the channel's valence edge less the insulator's, and that for electrons is the insulator's conduction edge less the channel's. By our own rule, the glass's valence edge passes over one filled level for every 20 anions, which in oxides usually puts it 0.2 to 0.7 eV under the highest, and with nitrogen can put it further. Its conduction edge passes over up to as many empty levels that are spread over fewer than ten atoms.", "run_times": ["r²SCAN and HSE06 on the channel's crystal (4 atoms): 11 s on 16 vCPUs (Intel Xeon).", "melt, quench and vibrations of the glass with PET-MAD, 6 runs (119 atoms): 1,091 to 1,161 s each on 4 vCPUs (Intel Xeon).", "r²SCAN relaxation of the glass in the DFT code, 6 runs (119 atoms): 146 to 546 s each on 16 vCPUs (Intel Xeon).", "levels of the glass in the DFT code, once with HSE06 and twice with dielectric-dependent PBE0, 6 runs (119 atoms): 312 to 539 s each on 16 vCPUs (Intel Xeon).", "melt and quench of the insulator on the channel with PET-MAD, 10 runs (300 atoms): 769 to 1,227 s each on 16 vCPUs (AMD EPYC, Intel Xeon).", "r²SCAN relaxation of the stack in the DFT code, 10 runs (390 atoms): 394 to 904 s each on 16 vCPUs (Intel Xeon)."]}